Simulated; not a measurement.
{"formula": "Ti4InSb", "space_group": "C2/m", "property": "magnetic ground state among collinear orders", "method": {"name": "r²SCAN", "program": "dft", "known_error": "On metals with no moment on V to Ni or in an f shell in our tests, it told rightly whether a magnet has a net moment or is an antiferromagnet in 4 of 7, gave moments to 7 of 18 that have no magnetic order, and made weak magnets' moments several times too large. Its competing phases and elements may have used any of our builds. Put on one zero, their energies agreed within 0.13 meV per atom in nine of ten, but about one magnetic run in fifty ended in another state."}, "notes": ["The moments are spins alone, and a site's is that within a sphere whose radius is about 0.4 of its atom's shortest bond.", "A label such as Ti1 counts that element's sites, in the structure's order.", "The values with spin–orbit coupling rest on a further run, with no atom moved and the spins started along c. All the others leave it out."], "caution": "Some of these results are doubtful; see the notes after them.", "values": {"magnetic_order": "antiferromagnetic", "kind_of_order_is_decided_in_this_method": true, "net_moment_μB_per_formula_unit": 0.0, "site_moments_μB": {"Ti1": [0.61, -0.61], "Ti2": [0.52, -0.52]}, "with_spin_orbit": {"sizes_of_spin_moments_μB": {"Ti": 0.56}}, "without_it_on_the_same_k_points": {"sizes_of_spin_moments_μB": {"Ti": 0.56}}, "list_of_orders": [{"order": "spins opposed in none of the Ti1–Ti2 pairs at 2.85 Å, none of the Ti2–Ti2 pairs at 2.85 Å, all of the Ti1–Ti1 pairs at 2.86 Å, none of the Ti1–Ti2 pairs at 3.12 Å and none at 3.29 Å (0.4 μB on Ti)", "energy_meV_per_magnetic_atom": -1.6}, {"order": "the ground state's order (spins opposed in half of the Ti1–Ti2 pairs at 2.85 Å, half of the Ti2–Ti2 pairs at 2.85 Å, half of the Ti1–Ti1 pairs at 2.86 Å, all of the Ti1–Ti2 pairs at 3.12 Å and all at 3.29 Å)", "energy_meV_per_magnetic_atom": -1.1}, {"order": "parallel spins (0.2 μB on only half of the Ti)", "energy_meV_per_magnetic_atom": 0}, {"order": "spins opposed in all of the Ti1–Ti2 pairs at 2.85 Å, all of the Ti2–Ti2 pairs at 2.85 Å, none of the Ti1–Ti1 pairs at 2.86 Å, none of the Ti1–Ti2 pairs at 3.12 Å and none at 3.29 Å (0.2 μB on Ti)", "energy_meV_per_magnetic_atom": 2.1}]}, "structure": {"cell": {"a": 9.786, "b": 3.629, "c": 6.589, "beta": 109.74}, "sites": [["Ti", "4i", 0.3289, 0, 0.1659], ["Ti", "4i", 0.3284, 0, 0.663], ["In", "2a", 0, 0, 0], ["Sb", "2c", 0, 0, 0.5]], "relaxed_in": "r²SCAN", "starting_structure": "a calculated one from the Alexandria database"}, "ground_state": {"method": "r²SCAN", "program": "dft", "energy_above_hull_meV_per_atom": 61}, "notes_on_the_results": {"notes": ["By their coarse meshes of k-points, the list's energies can be several meV off.", "Spins are opposed in half of the Ti2–Ti2 pairs at 2.83 Å and in half of the Ti1–Ti2 pairs at 2.85 Å. DFT often gives a metal weak moments that the real one lacks, so this one's may not be real.", "This is the lowest state found from 13 collinear starts. The list's distances and energies, per Ti, are from rougher runs with fewer k-points, on the structure relaxed from parallel spins. With the two compared states relaxed and with the full k-points, this state lies 4.4 meV per Ti below parallel spins. The order that is lowest in the list has no final run to set against this one, so the pattern of the opposed spins is in doubt. The list leaves out further states, from +1.3 up.", "In its magnetic order, a distortion strains the crystal by up to 0.7%, which is averaged out in the structure that is given."]}}